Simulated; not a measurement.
{"step": "CoCl* + H* → Co* + HCl*", "covered_by": "Cl*, 9 in the cell, or 8.1 a nm²", "face": "CoSi₂(111)", "about": "Part of a network of reactions for the thermal atomic layer deposition of CoSi2 on itself. The slab was cut from the crystal at rev-vdW-DF2's lattice (a = 5.349 Å), and is 10.7 Å thick, with its lowest 50% of atoms held and Si outermost. In rev-vdW-DF2 it had the lowest surface energy of 18 endings of 9 low-index faces that aren't polar, each in its smallest cell, at chemical potentials midway between those of the film's equilibria with its two neighbouring solids. In rev-vdW-DF2's tests of this slab with Cl, CO and an adatom, a finer k-mesh than the energies' moved an energy of adsorption by up to 0.02 eV (1.6%), a wider cell (where the site was the same) by 0.01 eV (1.2%), and more held layers by 0.09 eV (7.5%), where the percentages are of those energies' mean size.", "method": "Plane-wave PAW DFT in our DFT code. rev-vdW-DF2 made the structures and vibrations, from starts that learned potentials proposed, and r²SCAN+rVV10, optB88-vdW and RPBE are single points on those structures. optB88-vdW is close kin to rev-vdW-DF2, so their agreement shows little. RPBE has no dispersion, so it binds large fragments too weakly, to the slab and to each other. A star marks what is adsorbed. Energies are electronic, with no zero-point energy unless they say so. PET-MAD ran with D3 dispersion. The slab is Co36Si72, with its lowest 54 atoms held, in a cell of 1.12 nm² by 27.5 Å, with a dipole correction. Its k-mesh is 2×2 shifted for structures and 3×3 shifted for energies, which are extrapolated from a Gaussian smearing of 0.2 eV. Each energy had a search for lower electronic states. rev-vdW-DF2's also tested for a magnet, and the other methods have spin only where it found one. In a bond or a structure the slab's atoms are marked (s) and the layer's (l), and z is from the slab's highest atom under the layer alone. Atoms count as bonded within 1.22 times the sum of their covalent radii plus 0.1 Å, and hollows of different stacking aren't told apart. Wavenumbers are with the slab held still, so by the reduced mass the stretch of a bond to one of its atoms is too low, by up to about half where that atom is much the lighter. The layer is held still too, so the stretch of a heavy atom's bond to one of its light atoms can be several times too low. The layer's copies are spectators, and whatever the equation names is added to them. Every structure has that same count, which stay whole on the slab but are arranged anew, and its energy is taken against the layer alone, as its own search arranged it, which needn't be the lowest way. What is added can squeeze the spectators into the rest of a small cell, which can cost more than on a wide face at this coverage. Only a metal atom that is added, bare or in a complex, may bond to spectators, and not if one of its ligands is their like. Any other bond to one counts as another species, and so as another step. Whether such a layer would form, or last at a process's temperature, isn't tested here. Each reactant and product is at its lowest found, in a cell of its own with the whole layer.", "the_layer_alone_in_rev-vdW-DF2": {"copies_by_their_bonds": {"Cl to 1 Si": 9}, "it_rebuilds_the_face": "It moves atoms of the slab by up to about 0.9 Å."}, "search": "The learned potential PET-MAD began 18 scans and 40 guesses with the bonds half made, tried tops in 112 further arrangements of the spectators, and refined the lowest. DFT tried 3 of its lowest paths, and a lower one may exist. Moves between sites, of the spectators too, are taken to be faster than the step.", "known_errors": ["Against 15 barriers of small molecules on Ru, Rh, Ir and NiAl, derived from measurements (three are those of functionals that match molecular beams, one of them RPBE), the mean absolute error was 0.41 eV (46% of the mean size) in rev-vdW-DF2, 0.50 (55%) in r²SCAN+rVV10, 0.35 (39%) in optB88-vdW and 0.16 (18%) in RPBE. On average rev-vdW-DF2 put the 7 from the gas 0.56 eV (77%) too low, the 5 splittings on the surface 0.29 eV (31%) too low and the 3 recombinations 0.28 eV (22%) too high. In rev-vdW-DF2, 29 differences between them of over 0.2 eV (0.87 on average) were 58% off, and 86% had the right sign. So rev-vdW-DF2 missed our pass mark (0.2 eV and 25%, with differences under 50% off and 85% right in sign). RPBE met it. Trends between faces are barely tested. No measured case had a halogen, a precursor or a large ligand, or was on Mo or a silicide.", "In all 26 whole reactions that were checked against tabulated enthalpies (of metal halides, carbonyls and RuO₄), all four methods put the way from the gaseous precursor to the film too far uphill, by a mean 1.6 to 1.9 eV a molecule (47% to 57% of the mean size). Their spread doesn't show this error, and how it's shared among the steps is unknown.", "That check is of clean faces. Among spectators only two values were checked, water's binding among O on Ru and CO's barrier to burning among O on Rh (with 0.44 of a layer, against the measured 0.5), and the mean absolute error was 0.18 eV (20% of the mean size) in rev-vdW-DF2, 0.33 (37%) in r²SCAN+rVV10, 0.18 (21%) in optB88-vdW and 0.27 (30%) in RPBE. These are too few for a pass.", "A lower arrangement may exist. A fragment that is no step's reactant has seldom had such a start.", "Of 161 random states and tops on covered faces, a search twice as long from another seed found one lower by over 0.1 eV for 29 (18%), by 1.12 eV at most, and only a higher one for 25. It found one for 1 of the 2 that had none.", "In 14 random cases with no spin in the narrower cells, VASP's r²SCAN+rVV10 gave the saddles' heights over their two ends within 0.008 eV of this program's on average (1.0% of their mean size), and 0.04 eV at worst."], "outcome": "On the lowest proposed path DFT couldn't converge this step's saddle, so the barrier is only an estimate, which may be too high or too low. The top is no stationary point: DFT relaxed it with its reacting coordinates held where PET-MAD's path was highest, and with springs on any other bond within the adsorbate that was about to part. ", "in_rev-vdW-DF2": {"apart": {"CoCl*": "Co to 3 Co and 4 Si", "H*": "H to 1 Co", "HCl*": "it lies clear of the slab"}, "at_the_top": {"bonds_to_the_slab_Å": {"Co1–Si(s)": [2.15, 2.17, 2.18, 2.18], "Co1–Co(s)": [2.47, 2.48, 2.54]}, "own_bonds_Å": {"Cl2–H3": 1.29}, "bader_charge_e": -0.5, "bader_charges_e": {"Co1": -0.48, "Cl2": -0.31, "H3": 0.29}, "work_function_eV": {"the_layer_alone": 5.96, "with_it": 5.7}, "wavenumbers_cm-1": "28i 43 65 142 214 223 267 267 2759", "to_the_nearest_spectators_Å": ["H3–Cl(l) 2.36", "H3–Cl(l) 3.36", "Cl2–Cl(l) 3.47"], "structure_Å": "Co1 0.00 0.00 0.53; Cl2 -2.52 -0.06 4.63; H3 -2.97 -0.82 3.69; Si(s) 0.02 -0.03 -1.62; Co(s) -1.87 -1.10 -0.68; Co(s) 1.90 -1.10 -0.74; Co(s) 0.02 2.15 -0.69; Si(s) 0.03 -2.14 0.11; Si(s) -1.86 1.06 0.15; Si(s) 1.87 1.03 0.11; Cl(l) -3.56 -2.51 2.15; Cl(l) -5.52 -0.09 1.64; Cl(l) -3.08 1.81 1.75"}}, "notes": ["Co* is bonded to a spectator, which the reactant and the top weren't allowed to be. So the two sides aren't alike, and no energy or rate is taken from the products."], "doubts": ["Some of these results are doubtful; see the notes after them."], "notes_on_the_results": {"doubts": ["In rev-vdW-DF2 1 of 5 starts of CoCl* didn't stay as they were. The lowest of those bonded to a spectator, or changed or pushed off one, 0.20 eV below the given state, which may be short-lived.", "H*, with the layer, moves an atom of the slab by about 0.94 Å, so it doesn't simply lie on the face as that was cut.", "HCl*, with the layer, moves an atom of the slab by about 0.93 Å, so it doesn't simply lie on the face as that was cut."]}, "run_times": ["a search for a fragment's layers with the learned potential PET-MAD (126 atoms): 2,509 s on 16 vCPUs (AMD EPYC).", "anneals by molecular dynamics, and relaxations with a learned potential, and not DFT (117 atoms): 111 s on one shared H100.", "relaxations with a learned potential, and not DFT (117 atoms): 1 s on one shared H100.", "rev-vdW-DF2 relaxation of a slab in our DFT code, 3 runs (117 atoms): 76 to 173 s each on 16 vCPUs (AMD EPYC, Intel Xeon).", "rev-vdW-DF2 single point on a slab in our DFT code, with a search for lower electronic states, 3 runs (117 to 120 atoms): 38 to 367 s each on 16 vCPUs (AMD EPYC, Intel Xeon).", "a search for a fragment's poses with the learned potential PET-MAD (110 atoms): 263 s on 16 vCPUs (AMD EPYC).", "a search for a step's saddles with the learned potential PET-MAD, 2 runs (111 to 120 atoms): 3,186 to 3,796 s each on 16 vCPUs (AMD EPYC).", "a search for a fragment's poses among spectators with the learned potential PET-MAD (119 atoms): 646 s on 16 vCPUs (Intel Xeon).", "rev-vdW-DF2 search for a saddle and its ends in our DFT code, with the learned potential PET-MAD choosing the steps (120 atoms): 1,738 s on 16 vCPUs (AMD EPYC).", "r²SCAN+rVV10 single point on a slab in our DFT code, with a search for lower electronic states, 2 runs (117 to 120 atoms): 190 to 207 s each on 16 vCPUs (AMD EPYC, Intel Xeon).", "optB88-vdW single point on a slab in our DFT code, with a search for lower electronic states, 2 runs (117 to 120 atoms): 70 to 93 s each on 16 vCPUs (AMD EPYC, Intel Xeon).", "RPBE single point on a slab in our DFT code, with a search for lower electronic states, 2 runs (117 to 120 atoms): 50 to 57 s each on 16 vCPUs (AMD EPYC).", "rev-vdW-DF2 force constants of an adsorbate by finite differences in our DFT code (120 atoms): 476 s on 16 vCPUs (AMD EPYC)."]}